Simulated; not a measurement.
{"formula": "TaFeB2", "space_group": "Pnma", "property": "plasma frequency and Fermi velocity", "method": {"name": "r²SCAN", "program": "The DFT code and BoltzTraP2 26.3.1", "known_error": "In our tests on 28 metals, its plasma frequencies missed the measured ones by 13% in the median and were mostly too high, most of all in the magnets Fe and FeSn, at 1.7 and 2.6 times the measured."}, "notes": ["BoltzTraP2 interpolated the bands from 2573 irreducible k-points. The sums over the Fermi surface are at 300 K, without spin–orbit coupling. The plasma frequency is Drude's, unscreened. All electrons are taken to have one mean free path λ, which isn't calculated. Correlations that make electrons heavier are left out.", "These are the figures of the magnetic order that is given, and can change much with that order.", "The remaining notes are on the crystal's structure and ground state.", "r²SCAN can give a metal moments that are too large, or that the real one lacks, and can choose the wrong order."], "structure": {"cell": {"a": 6.132, "b": 3.062, "c": 8.246}, "sites": [["Ta", "4c", 0.1368, 0.25, 0.1343], ["Fe", "4c", 0.4909, 0.25, 0.8902], ["B", "4c", 0.1633, 0.25, 0.8305], ["B", "4c", 0.25, 0.25, 0.4239]], "relaxed_in": "r²SCAN", "starting_structure": "a calculated one from the Open Quantum Materials Database"}, "values": {"plasma_frequency_eV": 2.22, "rms_fermi_velocity_1e5_m_per_s": 3.22, "resistivity_times_mean_free_path_1e-16_ohm_m2": 34.1, "lowest_plasma_frequency_eV": 2.13, "highest_plasma_frequency_eV": 2.31, "resistivity_times_mean_free_path_along_best_axis_1e-16_ohm_m2": 30.7, "resistivity_times_mean_free_path_along_worst_axis_1e-16_ohm_m2": 38.5}, "ground_state": {"method": "r²SCAN", "program": "dft", "energy_above_hull_meV_per_atom": 0, "magnetic_order": "antiferromagnetic"}, "notes_on_the_results": {"notes": ["The plasma frequency is 2.31 eV along a, 2.23 along c and 2.13 along b, with a root mean square of 2.22. On their own k-mesh, these sums have 0.18 states per eV and atom at the Fermi level.", "The resistivity times λ is 30.7 × 10⁻¹⁶ Ω m² along a, 34.2 along c and 38.5 along b, with a harmonic mean of 34.1."]}, "run_times": {"this_property": ["r²SCAN single point with band energies, 11 runs (16 atoms, 528 k-points, spin-polarised): from 26 s (bands at 126 k-points) to 65 s (bands at 643 k-points) on 16 vCPUs (AMD EPYC), summing to 7.0 min.", "BoltzTraP2, band interpolation and Boltzmann transport, 4 runs (16 atoms, 12 bands): from 6 s (126 irreducible k-points) to 51 s (2,573 irreducible k-points) on 4 vCPUs (AMD EPYC), summing to 73 s.", "Together these used 2.0 vCPU-hours."]}}